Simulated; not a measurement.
{"title": "The residual resistivity of Al3Sc (L12) with Si on sites of Al, 5.8 for each 100 of all its sites, which is 8% of its Al sites", "composition, at.%": {"Sc": 25.0, "Al": 69.2, "Si": 5.8}, "the perfect crystal": "Al3Sc (L12), Pm-3m (221)", "series": ["The residual resistivity of Al3Sc (L12) with Si on sites of Al", "The residual resistivity of Al3Sc (L12) with defects, about 6 for each 100 of all the crystal's sites", "The residual resistivity of aluminides with Si on sites of Al, about 6 for each 100 of all the crystal's sites"], "method": "The Kubo–Greenwood formula, summed by our own script on the levels and velocities of plane-wave PAW DFT in VASP 6.6.1, in r²SCAN, PBEsol and LDA, all on structures that PBEsol relaxed at 400 eV on 2×2×2 k-points. Each method has one self-consistent run on each cell, on 8 other inequivalent k-points, at 400 eV, with a Gaussian smearing of 0.1 eV and the PBE PAW datasets Al, Si and Sc_sv. The runs have no spin, and no moments were tried. A periodic cell conducts perfectly by itself, so each one's conductivity, as a mean over directions, was summed with an added scattering rate η of 0.1 to 0.5 eV (a Lorentzian's half width), and fitted to 1/(ρ + aη) + cη. The result is the cells' mean ρ, and the extrapolation is our own. The atoms are at rest, so it leaves out phonons, as well as grain boundaries, surfaces, spin–orbit coupling and localisation beyond the cell.", "structures found by": "Three supercells of different shapes each had 52 Sc and 156 Al sites. In each, 12 random Al atoms were replaced by Si. Each cell was shaken and relaxed on the learned potential PET-MAD, and PBEsol then relaxed its atoms and its cell. The disorder is frozen in, and wasn't annealed. We didn't calculate whether the crystal would hold so much, or would hold it in this form, so a real film may instead have other defects, clusters or a second phase.", "our tests": "We compared about 680 of our results with about 3 defects for each 100 sites, in PBEsol, with the dilute limit by another method and program, which they needn't match exactly. In hosts with ample carriers, about 530 defects with no spin gave a median of 0.99 times that limit, with four fifths between 0.78 and 1.22 times, and all between 0.3 and 2.5. Another 70 weak scatterers, whose limit is under 5 µΩ·cm, gave 0.8 to 2.3 times, and 34 that were run with spin 0.2 to 1.9. In semimetals and other hosts with few carriers, 46 gave 0.1 to 3.3 times. That leaves out the cases that we call unresolved and ten whose guests lay in another place, and no larger amount was compared. The functionals share these errors, so their spread is no bound on them.", "lab check": "This method narrowly passed its lab check on crystals. r²SCAN (or PBEsol, for three with moments) was off by a factor of 1.32 on average, where our limit for passing is 1.35, against the measured residual resistivities of 21 crystals with 2 to 26% of vacancies or solutes. It gave 0.6 to 1.3 times the measured value, but 3.5 times for one nitride whose perfect crystal is unstable. It put in the right order all ten pairs that differ only in amount, and whose measured values differ by over 20%. None had interstitials or exchanged atoms, and none was of NiAl, TiN, Ru, Mo, Rh or Ir.", "results": {"r²SCAN": {"the residual resistivity, in µΩ·cm": 11.6, "the same from each cell alone, µΩ·cm": [11.3, 11.7, 12.0], "the same from η of 0.2 to 0.6 eV, µΩ·cm": 13.3, "the same for the perfect crystal, which should give zero, µΩ·cm": 0.2, "states at the Fermi level, per eV and atom": 0.32, "the perfect crystal's states there": 0.29}, "PBEsol": {"the residual resistivity, in µΩ·cm": 12.0, "the same from each cell alone, µΩ·cm": [12.1, 11.9, 11.9], "the same from η of 0.2 to 0.6 eV, µΩ·cm": 13.8, "the same for the perfect crystal, which should give zero, µΩ·cm": 0.3, "states at the Fermi level, per eV and atom": 0.36, "the perfect crystal's states there": 0.31}, "LDA": {"the residual resistivity, in µΩ·cm": 12.0, "the same from each cell alone, µΩ·cm": [12.2, 11.9, 11.8], "the same from η of 0.2 to 0.6 eV, µΩ·cm": 13.9, "the same for the perfect crystal, which should give zero, µΩ·cm": 0.3, "states at the Fermi level, per eV and atom": 0.36, "the perfect crystal's states there": 0.31}}, "the methods' range, as % of their mean": 3, "the resistivity over the number of defects for each 100 of all the sites, µΩ·cm": {"r²SCAN": 2.0, "PBEsol": 2.1, "LDA": 2.1}, "each element's rough share of the states at the Fermi level within the atoms' spheres, in r²SCAN, %": {"Sc": 66, "Al": 30, "Si": 5}, "the relaxed cells, in PBEsol": {"density, g/cm³": 3.13, "the perfect crystal's density, g/cm³": 3.09, "swelling over the perfect crystal with as many sites, % by volume (unsure by 0.5 points or more)": -1.4, "the largest principal strain of any cell against the perfect crystal, at equal volumes, % (unsure by up to 2 points)": 0.2, "rms move of the atoms from their sites, Å": 0.04, "shortest and typical distance from an atom of the first element to the nearest of the second, Å": {"Si–Si": [2.86, 3.35], "Si–Sc": [2.76, 2.79], "Si–Al": [2.79, 2.84], "Sc–Sc": [3.84, 3.97], "Sc–Al": [2.8, 2.85], "Al–Al": [2.82, 2.85]}}, "the first cell": {"vectors, Å": [[-0.006, 8.126, -12.18], [0.001, 12.187, 8.118], [16.2, -0.003, 0.006]], "atoms, Å": [["Al", -0.01, 10.16, -10.16], ["Al", 2.02, 8.12, -10.15], ["Al", 2.02, 2.02, -0.01], ["Al", 0.01, 6.12, -2.03], ["Al", 2.03, 6.11, -4.06], ["Al", 0.01, 6.1, 2.03], ["Al", 2.03, 4.06, 2.03], ["Al", 2.03, 6.11, 0.0], ["Al", 0.0, 10.17, -6.09], ["Al", 2.03, 8.13, -6.09], ["Al", 2.03, 10.17, -8.12], ["Al", 16.19, 10.16, -2.03], ["Al", 2.03, 8.14, -2.02], ["Al", 2.02, 10.18, -4.06], ["Al", 0.01, 10.15, 2.02], ["Al", 2.02, 8.12, 2.04], ["Al", 2.03, 10.16, 0.01], ["Al", 16.18, 10.15, 6.12], ["Al", 2.01, 16.24, -6.09], ["Al", 2.03, 10.14, 4.07], ["Al", 16.18, 14.21, -6.1], ["Al", 2.02, 12.2, -6.09], ["Al", 2.03, 6.1, 4.06], ["Al", 16.18, 14.21, -2.01], ["Al", 2.0, 12.19, -2.03], ["Al", 1.99, 14.22, -4.04], ["Al", 0.0, 14.22, 2.04], ["Al", 2.03, 12.19, 2.03], ["Al", 2.01, 14.2, -0.01], ["Al", 0.0, 2.01, -2.04], ["Al", 2.02, 12.17, 6.09], ["Al", 2.02, 14.19, 4.06], ["Al", 0.01, 18.29, -2.04], ["Al", 2.01, 18.28, -4.05], ["Al", 0.01, 6.09, -6.09], ["Al", 2.04, 16.25, 2.03], ["Al", 2.04, 6.12, -8.12], ["Al", 4.05, 10.16, -10.18], ["Al", 6.07, 8.13, -10.18], ["Al", 6.06, 2.02, -0.03], ["Al", 4.05, 6.14, -2.02], ["Al", 6.06, 6.1, -4.05], ["Al", 4.05, 6.06, 2.03], ["Al", 6.07, 4.05, 1.99], ["Al", 6.07, 6.09, 0.0], ["Al", 4.05, 10.17, -6.06], ["Al", 6.07, 8.12, -6.07], ["Al", 4.05, 10.16, -2.02], ["Al", 6.07, 8.13, -2.02], ["Al", 6.07, 10.17, -4.05], ["Al", 4.05, 10.18, 2.03], ["Al", 6.07, 10.19, 0.01], ["Al", 4.04, 10.13, 6.1], ["Al", 6.06, 16.24, -6.08], ["Al", 6.07, 10.17, 4.06], ["Al", 4.03, 14.23, -6.09], ["Al", 6.07, 12.19, -6.07], ["Al", 6.07, 14.19, -8.12], ["Al", 6.09, 12.2, -2.03], ["Al", 6.09, 14.22, -4.06], ["Al", 4.04, 14.23, 2.03], ["Al", 6.07, 12.2, 2.03], ["Al", 6.09, 14.23, 0.01], ["Al", 4.03, 1.99, -2.03], ["Al", 6.06, 12.17, 6.09], ["Al", 6.05, 14.21, 4.08], ["Al", 4.04, 18.31, -2.03], ["Al", 6.09, 16.25, -2.03], ["Al", 6.06, 18.27, -4.06], ["Al", 4.05, 6.08, -6.1], ["Al", 6.05, 4.06, -6.08], ["Al", 6.06, 6.08, -8.11], ["Al", 8.09, 10.16, -10.18], ["Al", 10.12, 8.12, -10.15], ["Al", 10.15, 2.02, -0.01], ["Al", 8.09, 6.12, -2.02], ["Al", 10.15, 4.06, -2.03], ["Al", 10.09, 6.08, -4.05], ["Al", 8.09, 6.05, 2.02], ["Al", 10.11, 4.06, 2.02], ["Al", 10.11, 6.09, 0.0], ["Al", 8.09, 10.16, -6.07], ["Al", 10.09, 8.12, -6.09], ["Al", 10.12, 10.15, -8.12], ["Al", 8.1, 10.16, -2.02], ["Al", 10.12, 8.12, -2.02], ["Al", 10.14, 10.16, -4.06], ["Al", 8.09, 10.18, 2.04], ["Al", 10.11, 8.12, 2.04], ["Al", 10.1, 10.15, 0.01], ["Al", 8.11, 10.14, 6.09], ["Al", 10.13, 16.25, -6.11], ["Al", 10.1, 10.15, 4.06], ["Al", 8.11, 14.22, -6.1], ["Al", 10.12, 12.19, -6.1], ["Al", 10.12, 6.1, 4.05], ["Al", 8.11, 14.22, -2.03], ["Al", 10.14, 12.19, -2.02], ["Al", 10.14, 14.23, -4.06], ["Al", 8.09, 14.22, 2.05], ["Al", 10.1, 12.19, 2.04], ["Al", 10.13, 14.22, 0.02], ["Al", 10.16, 12.18, 6.08], ["Al", 10.16, 14.21, 4.07], ["Al", 8.1, 18.29, -2.04], ["Al", 10.14, 16.25, -2.03], ["Al", 10.13, 18.27, -4.06], ["Al", 8.08, 6.08, -6.07], ["Al", 10.09, 4.06, -6.07], ["Al", 10.09, 6.1, -8.11], ["Al", 12.14, 10.15, -10.14], ["Al", 14.17, 8.12, -10.14], ["Al", 14.18, 2.03, 0.0], ["Al", 12.15, 6.1, -2.02], ["Al", 14.17, 4.06, -2.03], ["Al", 14.2, 6.09, -4.06], ["Al", 12.14, 6.1, 2.03], ["Al", 14.18, 4.07, 2.02], ["Al", 14.17, 6.09, 0.0], ["Al", 12.14, 10.16, -6.09], ["Al", 14.19, 8.12, -6.08], ["Al", 14.17, 10.15, -8.11], ["Al", 12.14, 10.15, -2.04], ["Al", 14.17, 8.12, -2.03], ["Al", 14.17, 10.15, -4.06], ["Al", 14.19, 8.14, 2.02], ["Al", 14.19, 10.15, 0.0], ["Al", 12.17, 10.16, 6.11], ["Al", 12.16, 14.22, -6.12], ["Al", 14.17, 12.19, -6.1], ["Al", 14.17, 6.09, 4.06], ["Al", 12.15, 14.22, -1.99], ["Al", 14.16, 12.2, -2.0], ["Al", 12.16, 14.21, 2.04], ["Al", 14.19, 12.17, 2.02], ["Al", 14.17, 14.22, 0.01], ["Al", 12.16, 2.02, -2.05], ["Al", 14.18, 12.18, 6.11], ["Al", 14.18, 14.22, 4.06], ["Al", 12.14, 18.27, -2.03], ["Al", 14.17, 16.24, -2.0], ["Al", 14.18, 18.29, -4.05], ["Al", 14.21, 16.24, 2.04], ["Al", 14.2, 6.09, -8.11], ["Si", 2.02, 4.06, -2.03], ["Si", 1.97, 16.3, -2.05], ["Si", 6.02, 4.11, -2.03], ["Si", 6.07, 10.16, -8.13], ["Si", 6.07, 8.12, 2.03], ["Si", 4.09, 14.18, -2.03], ["Si", 8.16, 1.98, -2.03], ["Si", 12.1, 10.15, 1.99], ["Si", 14.18, 16.26, -6.08], ["Si", 14.22, 10.18, 4.09], ["Si", 14.17, 14.19, -4.02], ["Si", 12.14, 6.09, -6.08], ["Sc", 16.19, 20.31, -4.06], ["Sc", 0.05, 4.07, -4.02], ["Sc", 0.04, 4.06, -0.05], ["Sc", 0.0, 8.13, -8.12], ["Sc", 0.0, 8.13, -4.06], ["Sc", 16.2, 8.13, 0.01], ["Sc", 16.11, 8.17, 4.11], ["Sc", 16.19, 12.19, -8.12], ["Sc", 16.15, 12.24, -4.05], ["Sc", 16.2, 12.19, 0.01], ["Sc", 16.16, 12.14, 4.07], ["Sc", 16.13, 16.2, -4.06], ["Sc", 0.04, 16.25, -0.04], ["Sc", 4.05, 12.18, 8.11], ["Sc", 4.04, 4.06, -3.98], ["Sc", 4.04, 4.06, -0.08], ["Sc", 4.09, 8.17, -8.12], ["Sc", 4.05, 8.13, -4.05], ["Sc", 4.1, 8.13, 0.05], ["Sc", 4.1, 8.12, 4.02], ["Sc", 4.09, 12.15, -8.12], ["Sc", 4.04, 12.23, -4.02], ["Sc", 4.05, 12.23, -0.04], ["Sc", 4.05, 12.18, 4.07], ["Sc", 4.0, 16.2, -3.96], ["Sc", 4.0, 16.2, -0.1], ["Sc", 8.11, 0.03, -0.04], ["Sc", 8.04, 4.01, -3.95], ["Sc", 8.05, 4.01, -0.1], ["Sc", 8.05, 8.17, -8.12], ["Sc", 8.09, 8.12, -4.05], ["Sc", 8.05, 8.13, 0.05], ["Sc", 8.05, 8.12, 4.01], ["Sc", 8.05, 12.14, -8.12], ["Sc", 8.11, 12.19, -4.06], ["Sc", 8.1, 12.19, 0.01], ["Sc", 8.1, 12.22, 4.11], ["Sc", 8.1, 16.25, -4.06], ["Sc", 8.1, 16.25, 0.01], ["Sc", 12.15, 20.3, -4.06], ["Sc", 12.15, 4.11, -4.1], ["Sc", 12.15, 4.06, 0.0], ["Sc", 12.14, 8.08, -8.07], ["Sc", 12.14, 8.08, -4.1], ["Sc", 12.14, 8.16, 0.04], ["Sc", 12.24, 8.22, 4.05], ["Sc", 12.15, 12.19, -8.12], ["Sc", 12.19, 12.23, -4.06], ["Sc", 12.15, 12.15, 0.05], ["Sc", 12.21, 12.08, 4.01], ["Sc", 12.24, 16.2, -4.1], ["Sc", 12.15, 16.29, 0.06]]}, "run_times": ["relaxations with the learned potential PET-MAD, and not DFT, 4 runs (208 atoms): 30 to 47 s each on 4 vCPUs (AMD EPYC, Intel Xeon).", "PBEsol relaxation, in VASP, 4 runs (208 atoms): 578 to 2,487 s each on 32 vCPUs (AMD EPYC).", "r²SCAN single point with optical matrix elements, in VASP, 6 runs (208 atoms): 1,644 to 3,968 s each on 32 vCPUs (AMD EPYC, Intel Xeon).", "PBEsol single point with optical matrix elements, in VASP, 6 runs (208 atoms): 1,026 to 4,032 s each on 32 vCPUs (AMD EPYC, Intel Xeon).", "LDA single point with optical matrix elements, in VASP, 6 runs (208 atoms): 1,114 to 1,498 s each on 32 vCPUs (AMD EPYC, Intel Xeon)."]}